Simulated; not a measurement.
{"material": "amorphous SiO₂/largely crystalline HfO₂ with an oxide layer of 75% Sn and 25% Nd", "family": "dipole layers between amorphous silica and largely crystalline hafnia", "design": {"dopant": "Sn", "codopant": "Nd", "share": 25}, "added_cations_1e14_per_cm2": {"Nd": 1.81, "Sn": 5.44}, "method": "Learned potentials made this structure. NEP89 quenched the two films, and PET-MAD relaxed them, and then, with every mass set to 25 u, melted the middle of the stack at 5000 K, held it at 3200 K for 4.5 ps, cooled it to 1400 K in 9 ps and then to 100 K, and relaxed it. r²SCAN in our DFT code at 500 eV (PAW, Γ point, dipole correction) then relaxed it for up to 12 steps, towards 0.12 eV/Å. Atoms tagged 0 stayed where the potentials put them, and those tagged 2 moved as one body. The undoped stacks' and crystalline oxides' values were calculated beforehand in our DFT code, with the same PAW files. A threshold shift is the vacuum step of a blank, which is the same stack with a layer of HfO₂, less this stack's. The learned potential is poor for open 4f shells, so it melted La in place of Nd, and only the DFT relaxation tells the two apart. There Nd is trivalent, with its 4f electrons held in the core, so their levels are left out of the gap.", "check_against_measurements": "This method missed its check: for six elements, differences between mean shifts were 0.32 V off, where 0.25 was allowed and predicting no change gives 0.44. That supports a large change's direction, and not its size. The other quantities are unchecked. No measured shift was compared for Nd. No measured shift was compared for Sn.", "limits": "There is no silicon channel, gate metal or fixed charge, and the layer was put at the interface by hand. The potentials have no explicit long-range electrostatics. PET-MAD's energies favour large dipoles more than r²SCAN's do, so it probably exaggerates differences between layers. The slab's free faces can set its gap. The melt's height is fixed by an assumed volume for each oxide, which the added thickness mostly repeats.", "note": "This is one small glass. Its step scatters from glass to glass by 0.6 to 1.2 V, depending on the layer, so only the mean of many is a prediction. A state's shares are as our DFT code divides it among the atoms, and another division would give other shares.", "caution": "Some of these results are doubtful; see the notes after them.", "zero_of_the_shifts": "The blank only adds HfO₂ to HfO₂, which should shift nothing, yet its vacuum step lies 0.26 ± 0.05 V from that of the stack with no layer, for an unknown cause. So the zero of these shifts is unsure by about that much, and those from the blank were mostly more negative than the measured ones. This layer's mean shift is negative from the blank and positive from the stack with no layer, so the calculation doesn't show which way it moves a threshold.", "threshold_shift_of_all_cells_V": {"mean": -0.174, "standard_error": 0.07, "cells": 122, "mean_from_the_stack_with_no_layer": 0.072}, "r2SCAN": {"vacuum_step_hafnia_less_silica_eV": -0.807, "slab_gap_eV": 2.194, "highest_filled_state_shares": {"O": 0.96, "Si": 0.0, "Hf": 0.03, "Nd": 0.01, "Sn": 0.01}, "lowest_empty_state_shares": {"O": 0.6, "Si": 0.03, "Hf": 0.02, "Nd": 0.01, "Sn": 0.33}, "threshold_shift_V": -0.209, "largest_force_left_eV_per_angstrom": 0.115, "dopants": {"Nd": {"effective_coordination_number": 6.15, "oxygen_bond_angstrom": 2.429, "share_of_its_oxygens_on_Si": 0.07, "share_of_its_oxygens_on_Hf": 0.67}, "Sn": {"effective_coordination_number": 4.51, "oxygen_bond_angstrom": 2.007, "share_of_its_oxygens_on_Si": 0.33, "share_of_its_oxygens_on_Hf": 0.43}}, "Si_O_Si_bridges": 41, "oxygens_on_one_Si": 13, "O_O_bonds": 0}, "structure_from_the_learned_potentials": {"cell_angstrom": [10.5, 10.5, 29.0], "elements": "O Si O O O Si Si Si Si O O Si O O O O Si O O O O O O Si O Si O O O O O Si O O O O Si O O Si O O Si O Si Si O O O Si Si Si Si O Si Si O Si O O O Si Si O O O O O O O O O O Hf O O O Hf Hf Hf O O O Hf O O O O Hf Hf Hf Hf O Hf Hf O O O O O Hf Hf O O O Hf Hf Hf O O O O O O O Hf O O O O O O O Hf O O Hf Hf Hf O O Hf O O O O Hf O O O O O O Hf O O Nd O O O O Sn O O O Sn O Sn Nd Sn Sn O O O O Sn O", "tags": "10011101111111000001100011010111011110101011100001010001110100000111000122221112212121111111212211222121222122221112111221121212211122112211221211111111111111111111111", "positions_angstrom": [[3.634, 10.5, 12.304], [4.524, 10.298, 5.68], [1.972, 4.996, 6.226], [3.36, 0.206, 9.598], [2.85, 6.511, 10.103], [0.443, 4.578, 11.427], [3.104, 3.962, 6.796], [0.394, 10.289, 12.279], [6.258, 9.416, 10.868], [0.785, 8.682, 12.225], [5.49, 1.453, 20.189], [1.787, 8.119, 19.062], [1.293, 0.484, 11.117], [3.231, 2.302, 11.41], [4.598, 0.019, 7.318], [3.506, 0.895, 5.017], [0.924, 6.164, 6.691], [7.426, 4.479, 6.073], [9.435, 8.549, 8.39], [3.065, 3.246, 14.108], [6.767, 0.465, 10.884], [1.912, 10.171, 6.622], [0.801, 6.593, 8.26], [9.848, 1.529, 6.024], [9.228, 8.772, 16.399], [10.366, 7.374, 12.147], [3.828, 8.836, 5.456], [9.286, 10.302, 11.962], [4.62, 3.964, 6.129], [1.128, 3.491, 12.369], [8.621, 2.225, 11.458], [8.586, 7.704, 9.587], [3.237, 8.404, 7.974], [5.775, 1.305, 13.475], [3.369, 4.806, 12.03], [6.89, 4.642, 10.652], [2.897, 0.732, 11.068], [7.57, 10.186, 7.273], [9.673, 7.22, 10.697], [2.565, 8.672, 6.5], [1.932, 8.788, 15.429], [9.697, 3.078, 6.431], [4.949, 10.412, 13.274], [7.596, 8.593, 10.503], [2.795, 6.257, 11.695], [2.15, 1.126, 5.9], [9.974, 0.565, 7.337], [9.91, 5.659, 6.307], [6.497, 2.114, 6.66], [2.054, 5.538, 9.046], [7.138, 0.727, 6.09], [8.371, 0.725, 10.984], [8.919, 4.444, 6.779], [8.658, 4.427, 8.398], [4.135, 9.626, 8.603], [7.291, 4.961, 9.117], [5.256, 9.05, 9.633], [2.764, 3.36, 12.544], [6.092, 4.233, 8.275], [0.316, 8.787, 18.655], [2.488, 2.455, 6.796], [8.942, 10.105, 8.156], [6.124, 3.7, 6.732], [1.508, 7.546, 6.017], [8.492, 1.073, 5.245], [7.183, 3.748, 13.998], [8.902, 0.44, 9.509], [7.599, 6.57, 8.981], [3.309, 4.565, 8.261], [6.03, 0.002, 5.144], [0.724, 1.404, 5.167], [1.081, 4.544, 9.932], [3.633, 2.689, 22.165], [5.383, 3.806, 22.446], [0.136, 5.216, 21.965], [5.377, 5.177, 23.915], [4.338, 6.81, 19.744], [5.546, 2.846, 18.472], [7.251, 5.299, 19.86], [7.136, 1.223, 23.556], [7.134, 10.466, 21.974], [2.228, 0.711, 16.918], [1.882, 10.427, 23.928], [3.423, 9.764, 16.481], [7.131, 7.94, 22.157], [5.496, 9.305, 20.345], [7.231, 9.285, 18.145], [5.28, 8.175, 16.564], [8.844, 7.908, 18.56], [3.699, 0.564, 19.914], [0.111, 5.121, 19.806], [1.641, 2.446, 18.062], [3.622, 5.217, 21.965], [8.782, 2.559, 18.258], [8.887, 3.805, 22.449], [8.88, 5.18, 23.916], [2.936, 8.221, 17.915], [5.427, 4.161, 20.261], [8.889, 10.427, 23.926], [5.384, 10.428, 23.929], [5.381, 9.058, 22.456], [3.516, 5.071, 19.508], [3.63, 10.465, 21.972], [2.372, 4.409, 17.668], [0.136, 2.69, 22.167], [3.627, 6.468, 23.55], [1.884, 3.807, 22.453], [0.015, 0.098, 19.818], [0.135, 10.467, 21.968], [0.13, 7.941, 22.16], [5.387, 2.37, 23.976], [1.876, 7.62, 23.98], [8.82, 4.012, 20.338], [4.499, 9.924, 14.753], [7.023, 1.457, 18.216], [3.635, 1.22, 23.556], [9.683, 6.362, 17.429], [9.041, 6.496, 19.974], [1.85, 4.069, 20.324], [1.886, 2.37, 23.983], [5.381, 7.617, 23.978], [9.574, 7.154, 13.511], [7.596, 0.056, 15.147], [7.128, 6.47, 23.545], [10.473, 3.672, 18.452], [7.126, 5.216, 21.961], [5.184, 8.184, 18.672], [8.882, 9.058, 22.452], [0.136, 1.219, 23.556], [10.342, 1.113, 18.021], [8.591, 2.337, 16.189], [7.098, 0.178, 19.819], [7.138, 2.691, 22.162], [8.877, 7.62, 23.977], [4.824, 4.786, 17.954], [4.44, 10.202, 18.237], [1.879, 9.058, 22.453], [3.629, 7.941, 22.166], [1.015, 2.811, 16.067], [1.707, 1.208, 19.842], [1.88, 5.178, 23.927], [8.885, 2.37, 23.983], [8.81, 9.252, 20.247], [0.13, 6.472, 23.55], [3.724, 5.73, 15.304], [5.614, 2.863, 16.325], [6.01, 5.3, 16.176], [3.256, 7.367, 12.737], [6.88, 6.871, 18.609], [0.683, 0.438, 13.68], [3.613, 2.352, 18.751], [6.87, 1.949, 15.091], [1.08, 6.112, 11.99], [8.851, 1.29, 19.993], [2.123, 9.189, 20.275], [9.664, 6.952, 15.53], [7.578, 6.99, 15.445], [7.777, 3.8, 12.152], [10.364, 0.611, 15.703], [2.632, 7.212, 14.617], [7.117, 8.905, 16.058], [1.606, 6.559, 19.482], [1.043, 5.977, 15.062], [7.339, 4.092, 18.218], [9.428, 4.805, 11.777], [2.22, 4.297, 15.656], [5.773, 9.223, 12.413]]}, "structure_after_r2SCAN": {"cell_angstrom": [10.5, 10.5, 29.0], "elements": "O Si O O O Si Si Si Si O O Si O O O O Si O O O O O O Si O Si O O O O O Si O O O O Si O O Si O O Si O Si Si O O O Si Si Si Si O Si Si O Si O O O Si Si O O O O O O O O O O Hf O O O Hf Hf Hf O O O Hf O O O O Hf Hf Hf Hf O Hf Hf O O O O O Hf Hf O O O Hf Hf Hf O O O O O O O Hf O O O O O O O Hf O O Hf Hf Hf O O Hf O O O O Hf O O O O O O Hf O O Nd O O O O Sn O O O Sn O Sn Nd Sn Sn O O O O Sn O", "tags": "10011101111111000001100011010111011110101011100001010001110100000111000122221112212121111111212211222121222122221112111221121212211122112211221211111111111111111111111", "positions_angstrom": [[3.609, 10.404, 12.141], [4.524, 10.298, 5.68], [1.972, 4.996, 6.226], [3.299, 0.173, 9.498], [2.882, 6.478, 10.06], [0.474, 4.491, 11.376], [3.104, 3.962, 6.796], [0.444, 10.186, 12.147], [6.286, 9.32, 10.811], [0.817, 8.616, 11.81], [5.442, 0.907, 19.808], [1.789, 7.622, 18.669], [1.264, 0.533, 11.032], [3.305, 2.245, 11.172], [4.598, 0.019, 7.318], [3.506, 0.895, 5.017], [0.924, 6.164, 6.691], [7.426, 4.479, 6.073], [9.435, 8.549, 8.39], [3.168, 2.896, 13.868], [6.779, 0.363, 10.863], [1.912, 10.171, 6.622], [0.801, 6.593, 8.26], [9.848, 1.529, 6.024], [9.233, 8.368, 16.132], [10.445, 7.293, 11.957], [3.828, 8.836, 5.456], [9.31, 10.286, 11.96], [4.62, 3.964, 6.129], [1.199, 3.376, 12.248], [8.574, 2.188, 11.432], [8.592, 7.643, 9.52], [3.237, 8.404, 7.974], [5.776, 1.088, 13.291], [3.416, 4.706, 11.931], [6.952, 4.716, 10.646], [2.87, 0.696, 10.953], [7.57, 10.186, 7.273], [9.65, 7.015, 10.577], [2.565, 8.672, 6.5], [1.84, 8.327, 15.159], [9.697, 3.078, 6.431], [4.896, 10.236, 13.12], [7.634, 8.508, 10.484], [2.85, 6.172, 11.639], [2.15, 1.126, 5.9], [9.974, 0.565, 7.337], [9.91, 5.659, 6.307], [6.497, 2.114, 6.66], [2.051, 5.524, 9.023], [7.138, 0.727, 6.09], [8.366, 0.677, 10.984], [8.919, 4.444, 6.779], [8.658, 4.427, 8.398], [4.135, 9.626, 8.603], [7.288, 4.983, 9.088], [5.28, 9.028, 9.571], [2.835, 3.229, 12.353], [6.092, 4.233, 8.275], [0.317, 8.293, 18.316], [2.488, 2.455, 6.796], [8.942, 10.105, 8.156], [6.124, 3.7, 6.732], [1.508, 7.546, 6.017], [8.492, 1.073, 5.245], [7.127, 3.541, 13.924], [8.91, 0.43, 9.507], [7.558, 6.583, 8.855], [3.309, 4.565, 8.261], [6.03, 0.002, 5.144], [0.724, 1.404, 5.167], [1.066, 4.502, 9.858], [3.614, 2.128, 21.744], [5.364, 3.244, 22.025], [0.118, 4.654, 21.543], [5.358, 4.615, 23.494], [4.4, 6.314, 19.36], [5.486, 2.348, 18.099], [7.182, 4.81, 19.448], [7.117, 0.661, 23.134], [7.115, 9.904, 21.553], [2.035, 0.215, 16.717], [1.863, 9.865, 23.506], [3.269, 9.411, 16.171], [7.112, 7.378, 21.736], [5.494, 8.751, 19.914], [7.158, 8.781, 17.745], [5.301, 7.587, 16.072], [8.796, 7.429, 18.212], [3.638, 0.041, 19.536], [0.092, 4.69, 19.374], [1.579, 2.034, 17.809], [3.603, 4.655, 21.543], [8.74, 2.12, 18.07], [8.868, 3.243, 22.028], [8.861, 4.618, 23.495], [2.925, 7.672, 17.493], [5.419, 3.611, 19.888], [8.87, 9.865, 23.505], [5.365, 9.866, 23.508], [5.362, 8.496, 22.035], [3.512, 4.596, 19.167], [3.611, 9.904, 21.551], [2.339, 4.0, 17.393], [0.117, 2.128, 21.746], [3.608, 5.906, 23.129], [1.865, 3.245, 22.032], [-0.013, -0.395, 19.448], [0.116, 9.906, 21.547], [0.111, 7.38, 21.738], [5.368, 1.808, 23.554], [1.857, 7.058, 23.558], [8.76, 3.474, 19.887], [4.435, 9.744, 14.58], [7.016, 0.985, 17.858], [3.616, 0.659, 23.134], [9.835, 5.945, 17.159], [8.965, 5.984, 19.606], [1.792, 3.521, 19.878], [1.867, 1.808, 23.562], [5.362, 7.056, 23.556], [9.738, 7.181, 13.372], [7.584, -0.377, 14.869], [7.11, 5.908, 23.124], [10.408, 3.264, 18.027], [7.107, 4.654, 21.539], [5.16, 7.677, 18.218], [8.863, 8.496, 22.031], [0.117, 0.657, 23.135], [10.27, 0.708, 17.736], [8.616, 1.911, 15.86], [7.044, -0.336, 19.43], [7.119, 2.129, 21.741], [8.858, 7.058, 23.555], [4.807, 4.29, 17.646], [4.395, 9.685, 17.842], [1.86, 8.496, 22.032], [3.61, 7.379, 21.744], [1.072, 2.334, 15.788], [1.661, 0.719, 19.542], [1.861, 4.616, 23.505], [8.866, 1.809, 23.561], [8.78, 8.735, 19.835], [0.11, 5.91, 23.128], [3.821, 5.227, 15.121], [5.558, 2.434, 16.015], [6.095, 4.871, 15.908], [3.33, 7.205, 12.735], [6.873, 6.346, 18.122], [0.848, 0.129, 13.593], [3.573, 1.827, 18.362], [6.894, 1.556, 14.881], [1.132, 6.022, 11.896], [8.801, 0.771, 19.702], [2.192, 8.694, 19.846], [9.812, 6.59, 15.282], [7.728, 6.491, 15.135], [7.779, 3.78, 12.128], [10.227, 0.201, 15.473], [2.782, 6.77, 14.606], [7.138, 8.404, 15.67], [1.629, 6.089, 19.176], [1.135, 5.54, 14.802], [7.309, 3.634, 17.802], [9.488, 4.706, 11.847], [2.256, 3.833, 15.405], [5.729, 9.036, 12.305]]}, "notes_on_the_results": {"known_limit": "Where our DFT code holds a lanthanide's 4f shell in the core, it uses pslibrary's PAW files with an added f projector. That projector was set by agreement with VASP, so a repeat in VASP isn't wholly independent. "}, "run_times": ["melt and quench of 2 cells with the learned potential PET-MAD, 64 runs (167 atoms): 2,183 to 5,127 s each on 4 vCPUs (AMD EPYC, Intel Xeon).", "r²SCAN relaxation in our DFT code, 128 runs (167 atoms): 126 to 1,354 s each on 16 vCPUs (AMD EPYC, Intel Xeon).", "HSE06 single point in our DFT code, 3 runs (167 atoms): 932 to 1,155 s each on 16 vCPUs (Intel Xeon)."]}